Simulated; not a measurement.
{"formula": "NaAgMn2Br6", "space_group": "R3", "property": "magnetic ground state among collinear orders", "method": {"name": "r²SCAN+U+rVV10 (U = 1.7 eV on Mn)", "program": "dft", "known_error": "On oxides and halides with a U in our tests, it told rightly whether a magnet has a net moment or is an antiferromagnet in 158 of 184, missed measured ordered moments by 0.3 μB on average, and gave an order to 10 of 11 that really have none. Its competing phases and elements may have used any of our builds. Put on one zero, their energies agreed within 0.13 meV per atom in nine of ten, but about one magnetic run in fifty ended in another state."}, "notes": ["The moments are spins alone, and a site's is that within a sphere whose radius is about 0.4 of its atom's shortest bond.", "A label such as Mn1 counts that element's sites, in the structure's order.", "In our tests on five chlorides and bromides, the gap in r²SCAN with a U was up to 1.5 eV too narrow."], "caution": "Some of these results are doubtful; see the notes after them.", "structure": {"cell": {"a": 7.002, "c": 18.548}, "sites": [["Na", "3a", 0, 0, 0], ["Ag", "3a", 0, 0, 0.4924], ["Mn", "3a", 0, 0, 0.1985], ["Mn", "3a", 0, 0, 0.696], ["Br", "9b", 0.0386, 0.339, 0.775], ["Br", "9b", 0.043, 0.7013, 0.2737]], "relaxed_in": "r²SCAN+U+rVV10 (U = 1.7 eV on Mn)", "starting_structure": "a calculated one from the Alexandria database"}, "values": {"magnetic_order": "ferrimagnetic", "kind_of_order_is_decided_in_this_method": true, "net_moment_μB_per_formula_unit": 0.0, "site_moments_μB": {"Mn1": 4.53, "Mn2": -4.55}, "list_of_orders": [{"order": "the ground state's order (spins opposed in all of the Mn1–Mn2 pairs at 5.06 Å and all at 5.12 Å)", "energy_meV_per_magnetic_atom": -24}, {"order": "spins opposed in 2/3 of the Mn1–Mn2 pairs at 5.06 Å and 2/3 at 5.12 Å", "energy_meV_per_magnetic_atom": -17.2}, {"order": "spins opposed in all of the Mn1–Mn2 pairs at 5.06 Å and none at 5.12 Å", "energy_meV_per_magnetic_atom": -14.3}, {"order": "spins opposed in 2/3 of the Mn1–Mn2 pairs at 5.06 Å and 1/3 at 5.12 Å", "energy_meV_per_magnetic_atom": -13.3}, {"order": "parallel spins", "energy_meV_per_magnetic_atom": 0}]}, "ground_state": {"method": "r²SCAN+U+rVV10", "program": "dft", "energy_above_hull_meV_per_atom": 44}, "notes_on_the_results": {"notes": ["By their coarse meshes of k-points, the list's energies can be several meV off.", "Its opposed Mn moments are equal, as in an antiferromagnet, and it counts as ferrimagnetic only because no symmetry relates their sites. Spins are opposed in all of the Mn1–Mn2 pairs at 5.06 Å and in all at 5.12 Å. The pairs that Br bridges at over 140° are Mn–Br–Mn at 5.06 Å (141°) and 5.12 Å (140°), all opposed.", "This is the lowest state found from eight collinear starts. The list's distances and energies, per Mn, are from rougher runs with fewer k-points, on the structure relaxed from parallel spins. With the full k-points, and relaxed only where that promised a gain, this state lies 24 meV per Mn below parallel spins. Relaxing this order promised next to no gain, so its structure is the one to which the parallel start relaxed. The list leaves out further states, from −12.7 up."]}}